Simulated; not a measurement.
{"formula": "KCeBr5", "space_group": "C2/c", "property": "refractive index and optical absorption", "method": {"name": "r²SCAN+rVV10 by independent particles, moved to HSE06's gap, without excitons, local fields, phonons or spin–orbit coupling", "program": "dft", "known_error": "In our tests on 54 crystals with direct gaps over 1.2 eV, it missed the refractive index measured below the gap by 3% on average, while Abbe numbers were about a quarter too high, and absorption near the edge was often only half the measured."}, "notes": ["r²SCAN+rVV10 misplaces the f levels of Ce, so the transitions from or to them are unreliable.", "The onsets share the error of HSE06's gap. In our three tests on gaps that end in an empty f level, HSE06 without spin–orbit coupling lay 0 to 1.1 eV above the measured optical gap.", "Coordinates of k are in the reciprocal axes of the conventional cell.", "The remaining notes are on the crystal's structure and ground state.", "r²SCAN leaves the 4f electron of trivalent Ce at the Fermi level, which can make an insulator a metal. A partly filled 4f shell has several states in r²SCAN, and a calculation can end in one that is up to 0.1 eV per atom above the lowest.", "The gap of a halide in r²SCAN+rVV10 is typically 25 to 35% too narrow, by our tests."], "caution": "Some of these results are doubtful; see the notes after them.", "values": {"refractive_index_at_long_wavelengths": 1.98, "electronic_permittivity": 3.94, "refractive_index_at_589_nm": 2.22, "refractive_index_at_589_nm_by_polarisation": {"at 8° from c": 2.09, "along b": 2.26, "nearly perpendicular to the bc plane": 2.31}, "birefringence_at_long_wavelengths": 0.155, "birefringence_at_589_nm": 0.226, "abbe_number": null, "onset_of_direct_absorption_at_1_per_μm_eV": 2.3, "onset_above_band_gap_eV": 0.06, "onset_of_direct_absorption_at_10_per_μm_eV": 2.56, "direct_absorption_at_589_nm_per_μm": 0, "efficiency_of_an_ideal_solar_cell_0.5_μm_thick_by_direct_absorption_percent": 16.2}, "structure": {"cell": {"a": 12.278, "b": 7.61, "c": 11.552, "beta": 114.37}, "sites": [["K", "4e", 0, 0.4965, 0.25], ["Ce", "4a", 0, 0, 0], ["Br", "4e", 0, 0.0484, 0.25], ["Br", "8f", 0.1152, 0.3176, 1.0315], ["Br", "8f", 0.2101, 0.1712, 0.6242]], "relaxed_in": "r²SCAN+rVV10", "starting_structure": "a calculated one from the Alexandria database"}, "ground_state": {"method": "r²SCAN+rVV10", "program": "dft", "energy_above_hull_meV_per_atom": 59, "magnetic_order": "none"}, "notes_on_the_results": {"notes": ["Every transition is moved up by 1.04 eV, which makes the least direct gap 2.24 eV, as in HSE06. That is also its band gap.", "The transition across r²SCAN+rVV10's least direct gap, at the zone-boundary point k = (0.5, 0.5, 0), is weak: its Kane energy 2|p|²/m is 0.02 eV, as a mean over polarisations. That is summed over the 4 transitions within about 0.03 eV of the lowest. No transition at that point up to 3.0 eV higher has a mean Kane energy of 1 eV.", "The polarisations' onsets lie close together: their spread, from where one reaches 1 per μm to where all do, is 0.03 eV.", "Up to 9 eV, the mean ε₂, smoothed by 0.1 eV, has peaks of 2.9 at 2.9 eV, 2.1 at 4.9 eV and 3.2 at 6.7 eV.", "The mean index rises by 0.3169 from 656 to 486 nm, for an Abbe number of 3.9, which doesn't count, since the crystal absorbs at or near those wavelengths.", "Sunlight (AM1.5G) offers 9.9 mA/cm² above the band gap of 2.24 eV, of which a film 500 nm thick on a mirror, with no reflection at its front, absorbs 9.1. With only the radiative loss of a perfect absorber with that gap, a film's efficiency would be 16.2%.", "Spin–orbit coupling, which is left out, narrows the least direct gap by 0.15 eV, and may move the onsets by as much. The absorption at 589 nm could then be much stronger.", "The remaining notes are on the crystal's structure and ground state.", "The crystal's relaxation moved far from the starting structure.", "Its Ce comes out tetravalent, with no moment, which is doubtful in a compound without N, O, F or Cl: in our tests Ce was trivalent in all 30 such compounds that had a gap and a measured structure, though most of their formulas ask for that. So the real crystal, if it exists, may have moments on Ce, and then a narrower gap or none, whatever the method's usual error."]}, "run_times": {"this_property": ["HSE06 single point with band energies (14 atoms, 45 k-points, bands at 5 k-points): 3.4 min on 32 vCPUs (Intel Xeon).", "r²SCAN+rVV10 single point with independent-particle optics (14 atoms, 48 k-points, 164 bands, k·p interpolation between the k-points): 1.8 min on 4 vCPUs (Intel Xeon).", "r²SCAN+rVV10 single point with independent-particle optics (14 atoms, 48 k-points, 1 k-point for the optics, 48 empty bands): 1.7 min on 4 vCPUs (Intel Xeon).", "Together these used 2.1 vCPU-hours."]}}